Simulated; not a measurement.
{"formula": "Mn2VSn", "space_group": "Fm-3m", "property": "Bader charges", "method": {"name": "r²SCAN, with Bader's analysis of the density", "program": "our DFT code", "known_error": "In our tests on over 100 crystals, our DFT code's and VASP's mean charges of an element differed by 0.01 e in the median, and by about 0.3 e at most, in perchlorates, where our DFT code's match a calculation with all the electrons."}, "notes": ["A Bader charge is not an oxidation state: in a salt it's usually smaller, and in an alloy it also counts how the atoms share the space.", "Our own script averages the atoms' charges, and gives any maximum of the density on a bond between two like atoms of a non-metal or metalloid to those atoms.", "Electrons between the atoms, as in an electride, count as an atom's unless the density has a maximum there.", "The values leave out spin–orbit coupling.", "The remaining notes are on the crystal's structure and ground state.", "r²SCAN can give a metal moments that are too large, or that the real one lacks, and can choose the wrong order.", "r²SCAN's large moments on Mn made several metals' volumes over 5% too large in our tests."], "values": {"mean_charges_e": {"Mn": 0.11, "V": 0.55, "Sn": -0.76}, "mean_basin_volumes_Å3": {"Mn": 14.2, "V": 13.4, "Sn": 22.3}}, "structure": {"cell": {"a": 6.35}, "sites": [["Mn", "8c", 0.25, 0.25, 0.25], ["V", "4a", 0, 0, 0], ["Sn", "4b", 0.5, 0.5, 0.5]], "relaxed_in": "r²SCAN", "starting_structure": "a calculated one from the Materials Project"}, "ground_state": {"method": "r²SCAN", "program": "our DFT code", "energy_above_hull_meV_per_atom": 0, "magnetic_order": "ferrimagnetic"}, "run_times": {"this_property": ["Our DFT code, r²SCAN single point with Bader charges (4 atoms, 15×15×15 k-mesh, spin-polarised): 43 s on 4 vCPUs (Intel Xeon)."]}}